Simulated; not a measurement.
{"material": "amorphous SiO₂/largely crystalline HfO₂ with an oxide layer of V, at 3.6×10¹⁴ cations/cm²", "family": "thinner and thicker dipole layers between amorphous silica and largely crystalline hafnia", "design": {"dopant": "V", "codopant": null, "share": 50, "cations": 4}, "added_cations_1e14_per_cm2": {"V": 3.63}, "method": "Learned potentials made this structure. NEP89 quenched the two films, and PET-MAD relaxed them, and then, with every mass set to 25 u, melted the middle of the stack at 5000 K, held it at 3200 K for 4.5 ps, cooled it to 1400 K in 9 ps and then to 100 K, and relaxed it. r²SCAN at 500 eV (PAW, Γ point, dipole correction) then relaxed it for up to 12 steps, towards 0.12 eV/Å. Atoms tagged 0 stayed where the potentials put them, and those tagged 2 moved as one body. The undoped stacks' and crystalline oxides' values were calculated beforehand in the DFT code, with the same PAW files. A threshold shift is the vacuum step of a blank, which is the same stack with a layer of HfO₂, less this stack's. The blank's layer has as many cations as this one. What HSE06 adds to the blank is taken from a blank with eight. No cell was tested for whether bonds still join the silica to the hafnia.", "check_against_measurements": "At this dose the method failed its check. With La, Al and Y, mean shifts from the blank were 0.165 V off, where predicting no shift gives 0.166, though the three came out in the measured order. From the stack with no layer, which wasn't the check's zero, they were 0.05 V off. The measured values were interpolated or scaled from other doses, and the other elements and quantities are unchecked at this one. No measured shift was compared for V.", "limits": "There is no silicon channel, gate metal or fixed charge, and the layer was put at the interface by hand. The potentials have no explicit long-range electrostatics. PET-MAD's energies favour large dipoles more than r²SCAN's do, so it probably exaggerates differences between layers. The slab's free faces can set its gap. The melt's height is fixed by an assumed volume for each oxide, which the added thickness mostly repeats.", "note": "This is one small glass. Its step scatters from glass to glass by 0.6 to 1.2 V, depending on the layer, so only the mean of many is a prediction. A state's shares are as the DFT code divides it among the atoms, and another division would give other shares.", "zero_of_the_shifts": "The blank only adds HfO₂ to HfO₂, which should shift nothing, yet its vacuum step lies 0.21 ± 0.05 V from that of the stack with no layer, for an unknown cause. So the zero of these shifts is unsure by about that much, and those from the blank were mostly more negative than the measured ones. This layer's mean shift is negative from the blank and positive from the stack with no layer, so the calculation doesn't show which way it moves a threshold.", "threshold_shift_of_all_cells_V": {"mean": -0.183, "standard_error": 0.064, "cells": 127, "mean_from_the_stack_with_no_layer": 0.032}, "r2SCAN": {"vacuum_step_hafnia_less_silica_eV": -0.857, "slab_gap_eV": 1.455, "highest_filled_state_shares": {"O": 0.94, "Si": 0.0, "Hf": 0.06, "V": 0.0}, "lowest_empty_state_shares": {"O": 0.27, "Si": 0.02, "Hf": 0.01, "V": 0.7}, "threshold_shift_V": -0.81, "largest_force_left_eV_per_angstrom": 0.107, "dopants": {"V": {"effective_coordination_number": 4.03, "oxygen_bond_angstrom": 1.73, "share_of_its_oxygens_on_Si": 0.25, "share_of_its_oxygens_on_Hf": 0.75}}, "Si_O_Si_bridges": 45, "oxygens_on_one_Si": 6, "O_O_bonds": 0}, "structure_from_the_learned_potentials": {"cell_angstrom": [10.5, 10.5, 28.0], "elements": "O O O Si O O Si O O Si Si Si O O Si Si O Si O Si O Si Si Si O O Si O Si O O O Si Si O O Si O O Si O O Si O O O O O O O O O O Si O Si Si O O Si O O O O O O O O Si O O O O O O O Hf Hf Hf Hf Hf Hf O Hf O Hf O O O O Hf O Hf O O O Hf O O Hf O O O O O O Hf Hf O O O O Hf Hf O O O O O O O O O O Hf O O O O O Hf Hf Hf Hf O Hf O Hf O O O O O Hf O O V O V O O V O O V O O O", "tags": "10010000100000111011110111110010001010000100001011110011000110000111010121122221211111121222112222112211111121212121211121222121221122221212122111111111111111", "positions_angstrom": [[9.343, 9.345, 13.299], [1.394, 6.51, 7.3], [8.62, 4.161, 5.043], [0.346, 6.31, 10.867], [8.257, 10.079, 8.583], [5.277, 7.773, 5.515], [3.845, 8.242, 6.083], [9.301, 0.424, 6.481], [5.05, 8.338, 10.038], [4.896, 7.31, 8.793], [1.675, 0.043, 8.668], [8.517, 4.153, 8.171], [9.757, 8.275, 7.214], [2.667, 0.768, 7.631], [8.295, 10.084, 10.219], [7.273, 3.948, 10.486], [3.062, 1.66, 12.123], [6.628, 7.547, 6.369], [4.229, 5.943, 9.429], [2.496, 0.188, 11.734], [4.137, 1.985, 9.826], [7.097, 1.575, 11.836], [4.367, 3.67, 6.086], [4.576, 8.276, 11.612], [8.434, 8.601, 10.873], [9.756, 5.28, 11.562], [8.381, 5.352, 12.513], [0.205, 7.614, 11.864], [2.022, 5.938, 5.918], [6.277, 7.185, 7.935], [6.971, 0.359, 10.754], [3.202, 4.806, 5.951], [3.911, 0.792, 6.621], [8.727, 9.536, 7.132], [6.315, 3.085, 9.494], [3.847, 7.892, 7.687], [9.195, 8.092, 12.229], [3.892, 2.138, 5.663], [4.679, 3.568, 7.675], [0.535, 7.675, 8.021], [0.061, 2.708, 6.212], [6.994, 5.059, 11.638], [7.195, 4.681, 5.713], [7.486, 8.92, 6.301], [1.434, 8.998, 8.265], [0.747, 5.16, 5.201], [5.823, 8.388, 12.598], [3.81, 9.864, 5.84], [0.024, 6.952, 9.401], [9.508, 0.382, 11.101], [3.545, 9.502, 11.919], [3.897, 4.137, 11.375], [7.202, 4.192, 7.251], [10.064, 4.243, 5.862], [7.948, 1.179, 13.158], [3.443, 5.612, 10.843], [5.148, 2.332, 8.603], [7.341, 6.294, 5.652], [0.371, 0.977, 8.467], [4.186, 2.539, 11.358], [2.033, 0.128, 10.208], [2.702, 7.331, 5.328], [9.688, 4.899, 7.314], [8.979, 2.593, 8.287], [5.714, 4.137, 5.235], [1.81, 5.62, 10.769], [5.616, 2.2, 12.086], [8.229, 4.845, 9.546], [9.943, 1.676, 7.336], [3.845, 6.826, 11.831], [5.21, 1.019, 7.617], [1.118, 0.079, 12.645], [9.966, 0.854, 22.957], [6.943, 1.842, 18.46], [5.124, 6.491, 18.572], [1.217, 3.247, 20.941], [2.97, 4.664, 21.422], [1.217, 2.002, 22.529], [8.223, 7.246, 22.532], [0.761, 2.476, 15.792], [6.469, 4.665, 21.422], [8.442, 8.766, 18.701], [0.869, 1.798, 17.747], [1.092, 8.502, 18.823], [1.318, 6.795, 15.32], [2.678, 0.704, 17.594], [3.023, 9.754, 19.279], [8.228, 8.496, 20.95], [2.738, 7.321, 18.276], [1.219, 5.775, 21.142], [9.97, 9.91, 21.435], [1.22, 8.496, 20.949], [5.032, 2.648, 18.889], [10.046, 7.479, 18.369], [9.973, 8.543, 22.912], [2.968, 8.545, 22.905], [8.218, 1.999, 22.527], [2.966, 3.297, 22.897], [9.36, 6.016, 15.867], [5.608, 8.292, 14.56], [9.967, 3.295, 22.902], [4.718, 0.526, 21.138], [9.941, 4.132, 19.248], [3.663, 8.354, 14.448], [6.408, 9.412, 19.223], [8.366, 6.924, 12.962], [4.647, 8.468, 18.813], [8.254, 2.612, 14.756], [4.72, 5.779, 21.134], [9.297, 2.806, 16.446], [6.466, 3.296, 22.893], [2.789, 4.813, 19.254], [2.966, 9.913, 21.431], [8.108, 3.436, 18.581], [2.973, 6.102, 22.95], [7.537, 7.166, 17.691], [8.22, 0.523, 21.143], [6.567, 6.622, 15.225], [2.993, 2.164, 19.05], [4.629, 8.828, 16.851], [2.968, 0.856, 22.953], [6.703, 2.007, 15.665], [1.216, 0.524, 21.144], [4.716, 3.252, 20.939], [6.468, 9.914, 21.431], [1.19, 4.333, 16.947], [6.47, 6.102, 22.95], [4.544, 4.003, 17.549], [8.224, 3.247, 20.941], [8.221, 5.776, 21.138], [6.488, 0.403, 16.787], [2.826, 7.962, 16.138], [4.717, 2.002, 22.523], [4.721, 7.249, 22.529], [9.969, 6.1, 22.954], [9.97, 4.662, 21.427], [7.425, 4.543, 16.97], [1.22, 7.247, 22.533], [3.679, 6.073, 16.3], [6.471, 8.544, 22.902], [1.664, 9.425, 17.037], [4.719, 8.501, 20.946], [6.466, 0.856, 22.951], [1.33, 3.421, 18.864], [0.593, 4.229, 14.526], [8.311, 4.332, 13.751], [7.67, 6.113, 16.42], [2.408, 1.435, 15.75], [9.92, 0.395, 12.841], [10.116, 1.55, 14.227], [6.411, 9.916, 15.073], [0.477, 5.412, 15.708], [6.473, 4.208, 19.38], [10.078, 9.83, 19.37], [3.884, 5.564, 17.9], [8.188, 10.004, 17.248], [8.054, 2.756, 11.24], [4.692, 0.988, 17.633]]}, "structure_after_r2SCAN": {"cell_angstrom": [10.5, 10.5, 28.0], "elements": "O O O Si O O Si O O Si Si Si O O Si Si O Si O Si O Si Si Si O O Si O Si O O O Si Si O O Si O O Si O O Si O O O O O O O O O O Si O Si Si O O Si O O O O O O O O Si O O O O O O O Hf Hf Hf Hf Hf Hf O Hf O Hf O O O O Hf O Hf O O O Hf O O Hf O O O O O O Hf Hf O O O O Hf Hf O O O O O O O O O O Hf O O O O O Hf Hf Hf Hf O Hf O Hf O O O O O Hf O O V O V O O V O O V O O O", "tags": "10010000100000111011110111110010001010000100001011110011000110000111010121122221211111121222112222112211111121212121211121222121221122221212122111111111111111", "positions_angstrom": [[9.382, 9.319, 13.252], [1.394, 6.51, 7.3], [8.62, 4.161, 5.043], [0.392, 6.285, 10.845], [8.257, 10.079, 8.583], [5.277, 7.773, 5.515], [3.845, 8.242, 6.083], [9.301, 0.424, 6.481], [5.044, 8.336, 10.031], [4.896, 7.31, 8.793], [1.675, 0.043, 8.668], [8.517, 4.153, 8.171], [9.757, 8.275, 7.214], [2.667, 0.768, 7.631], [8.321, 10.063, 10.22], [7.289, 3.945, 10.474], [3.131, 1.631, 12.132], [6.628, 7.547, 6.369], [4.259, 5.93, 9.421], [2.55, 0.17, 11.724], [4.168, 1.973, 9.84], [7.185, 1.594, 11.839], [4.367, 3.67, 6.086], [4.633, 8.257, 11.629], [8.476, 8.565, 10.829], [9.809, 5.247, 11.528], [8.452, 5.309, 12.504], [0.254, 7.59, 11.838], [2.022, 5.938, 5.918], [6.277, 7.185, 7.935], [7.022, 0.345, 10.799], [3.202, 4.806, 5.951], [3.911, 0.792, 6.621], [8.727, 9.536, 7.132], [6.319, 3.098, 9.48], [3.847, 7.892, 7.687], [9.24, 8.063, 12.182], [3.892, 2.138, 5.663], [4.679, 3.568, 7.675], [0.535, 7.675, 8.021], [0.061, 2.708, 6.212], [7.04, 5.019, 11.665], [7.195, 4.681, 5.713], [7.486, 8.92, 6.301], [1.434, 8.998, 8.265], [0.747, 5.16, 5.201], [5.945, 8.348, 12.527], [3.81, 9.864, 5.84], [0.043, 6.933, 9.388], [9.557, 0.344, 11.07], [3.594, 9.483, 11.921], [3.943, 4.123, 11.374], [7.202, 4.192, 7.251], [10.064, 4.243, 5.862], [8.111, 1.252, 13.132], [3.491, 5.6, 10.843], [5.148, 2.332, 8.603], [7.341, 6.294, 5.652], [0.371, 0.977, 8.467], [4.247, 2.527, 11.375], [2.074, 0.125, 10.197], [2.702, 7.331, 5.328], [9.688, 4.899, 7.314], [8.979, 2.593, 8.287], [5.714, 4.137, 5.235], [1.86, 5.613, 10.746], [5.695, 2.212, 12.084], [8.219, 4.868, 9.531], [9.943, 1.676, 7.336], [3.899, 6.804, 11.835], [5.21, 1.019, 7.617], [1.157, 0.055, 12.609], [10.428, 0.584, 22.781], [7.397, 1.548, 18.374], [5.559, 6.22, 18.382], [1.679, 2.978, 20.765], [3.432, 4.395, 21.247], [1.679, 1.732, 22.353], [8.685, 6.977, 22.356], [1.069, 2.222, 15.714], [6.931, 4.396, 21.246], [8.918, 8.435, 18.536], [1.274, 1.534, 17.651], [1.547, 8.245, 18.666], [1.702, 6.49, 15.101], [3.101, 0.476, 17.424], [3.463, 9.494, 19.108], [8.69, 8.226, 20.774], [3.176, 7.058, 18.116], [1.681, 5.505, 20.966], [10.432, 9.641, 21.259], [1.683, 8.227, 20.773], [5.489, 2.39, 18.722], [10.53, 7.19, 18.179], [10.435, 8.273, 22.736], [3.43, 8.275, 22.729], [8.68, 1.73, 22.351], [3.429, 3.028, 22.722], [9.728, 5.817, 15.749], [5.923, 8.148, 14.515], [10.43, 3.026, 22.727], [5.18, 0.257, 20.963], [10.392, 3.897, 19.1], [3.954, 8.261, 14.345], [6.847, 9.152, 18.976], [8.426, 6.894, 12.93], [5.066, 8.194, 18.631], [8.482, 2.608, 14.866], [5.182, 5.509, 20.958], [9.65, 2.586, 16.529], [6.928, 3.026, 22.717], [3.24, 4.565, 19.071], [3.429, 9.643, 21.256], [8.582, 3.151, 18.416], [3.435, 5.832, 22.775], [7.992, 6.749, 17.656], [8.683, 0.253, 20.967], [6.895, 6.456, 15.164], [3.444, 1.933, 18.866], [5.094, 8.482, 16.656], [3.43, 0.587, 22.778], [7.052, 1.729, 15.694], [1.678, 0.255, 20.968], [5.178, 2.983, 20.763], [6.93, 9.644, 21.255], [1.567, 4.098, 16.788], [6.932, 5.833, 22.774], [4.982, 3.737, 17.362], [8.686, 2.978, 20.765], [8.683, 5.506, 20.963], [6.948, 0.059, 16.764], [3.167, 7.669, 15.968], [5.179, 1.733, 22.347], [5.184, 6.979, 22.353], [10.431, 5.831, 22.779], [10.432, 4.393, 21.251], [7.799, 4.2, 16.668], [1.682, 6.978, 22.358], [4.073, 5.808, 16.114], [6.933, 8.275, 22.727], [2.102, 9.18, 16.885], [5.182, 8.231, 20.771], [6.928, 0.586, 22.776], [1.77, 3.182, 18.707], [0.801, 3.945, 14.399], [8.447, 4.289, 13.734], [8.018, 5.838, 16.276], [2.754, 1.261, 15.611], [9.953, 0.371, 12.818], [10.229, 1.416, 14.277], [6.852, 9.707, 14.974], [0.816, 5.158, 15.558], [6.93, 3.953, 19.175], [10.523, 9.546, 19.198], [4.319, 5.293, 17.712], [8.689, 9.651, 17.075], [8.114, 2.747, 11.162], [5.116, 0.683, 17.507]]}, "run_times": ["melt and quench of 2 cells with the learned potential PET-MAD, 64 runs (158 atoms): 4,164 to 5,514 s each on 4 vCPUs (AMD EPYC).", "r²SCAN relaxation, 128 runs (158 atoms): 107 to 878 s each on 16 vCPUs (AMD EPYC, Intel Xeon).", "HSE06 single point, 4 runs (158 atoms): 490 to 1,251 s each on 16 vCPUs (AMD EPYC, Intel Xeon)."]}